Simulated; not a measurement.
{"formula": "SrBi2Nb2O9", "space_group": "Cmc2_1", "property": "an insulator's quasiparticle gap, as photoemission measures it", "method": {"name": "a repeat of G₀W₀, starting from the crystal as relaxed in r²SCAN", "program": "VASP 6.6.1", "settings": {"start": "r²SCAN"}, "as_run": ["G₀W₀ was repeated only on a coarser k-mesh and with the smaller bases, with no estimate of the repeat's own error. The corrections for finer meshes and for the largest basis are our DFT code's in both results, and are unchecked."], "by_quantity": ["band gap, least direct gap: G₀W₀ from r²SCAN"], "the_first_calculation_in_general": "One step of many-body perturbation theory corrects a starting functional's band edges for screened exchange and correlation. Excitons, phonons and spin–orbit coupling, which usually lower absorption edges, are left out. Started from r²SCAN it averaged 0.1 eV above 24 simple solids' measured gaps, and started from HSE06 0.3, scattering by 0.2. From r²SCAN, shallow filled d levels left gaps too narrow, by 1.4 eV in CuCl and 0.5 in ZnO, probably partly because our basis is incomplete. Our DFT code calculates the quasiparticle levels. Our own scripts extrapolate them in plane waves and k-points, interpolate the corrections onto the crystal's denser bands, and for heavy atoms may estimate spin–orbit coupling from its effect in r²SCAN."}, "notes": ["VASP repeated G₀W₀ from r²SCAN on the ground state's structure, with its own PAW files, on 4 k-points. VASP also repeated the runs that extrapolate the basis, up to a cutoff of 165 eV in the screening, on a coarse mesh. The corrections for finer meshes and higher cutoffs are our DFT code's."], "caution": "Some of these results are doubtful; see the notes after them.", "structure": {"cell": {"a": 24.981, "b": 5.573, "c": 5.591}, "sites": [["Sr", "4a", 0, 0.25, 0], ["Bi", "8b", 0.1998, 0.2188, 0.078], ["Nb", "8b", 0.0835, 0.2504, 0.4966], ["O", "4a", 0, 0.297, 0.4636], ["O", "8b", 0.0675, 0.0188, 0.7378], ["O", "8b", 0.0847, 0.4754, 0.1987], ["O", "8b", 0.1567, 0.1833, 0.4613], ["O", "8b", 0.2501, 0.479, 0.2829]], "relaxed_in": "r²SCAN", "starting_structure": "a calculated one from the Materials Project"}, "values": {"band_gap_by_G₀W₀_from_r²SCAN_in_eV": 3.97, "least_direct_gap_by_G₀W₀_from_r²SCAN_in_eV": 3.98, "excess_of_the_least_direct_gap_over_the_band_gap_by_G₀W₀_from_r²SCAN_in_eV": 0}, "notes_on_the_results": {"notes": ["Band gap by G₀W₀: 3.97 eV with VASP's runs in place of those of our DFT code, against 3.97 from our DFT code alone.", "G₀W₀ was repeated only on a coarser k-mesh and with the smaller bases, with no estimate of the repeat's own error. The corrections for finer meshes and for the largest basis are our DFT code's in both results, and are unchecked."]}, "run_times": {"this_calculation": ["VASP, G₀W₀@r²SCAN quasiparticle energies with their ground state, 2 runs (28 atoms, 4 k-points): 20 min (1,024 bands, 100 eV screening cutoff) and 32 min (1,088 bands, 105 eV screening cutoff) on 16 vCPUs.", "VASP, G₀W₀@r²SCAN quasiparticle energies with their ground state (28 atoms, 4 k-points, 1,980 bands, 165 eV screening cutoff): 55 min on 60 vCPUs (Intel Xeon).", "Together these used 69 vCPU-hours."]}}